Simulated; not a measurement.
{"formula": "Ca6Sb2AsP", "space_group": "P2_1/c", "property": "point defect", "of": {"defect": "Er on Ca's site", "site": ["Ca", "4e", 0.3712, 0.0525, 0.2526]}, "method": {"name": "r²SCAN+rVV10 supercell at one k-point, searched from several starting structures in PBEsol, corrected for its size, and set against HSE06's band edges, with the 4f electrons of Er held in the core, as many as Er³⁺ has", "program": "VASP 6.6.1, with our DFT code for the band edges and the permittivity, our DFT code for the search for higher spins, and pydefect 0.10.1 for the correction", "known_error": "This sort of defect wasn't checked systematically, but donors' levels deeper than 0.1 eV were 0.4 eV from measured ones on average, and anion vacancies' 0.6 eV; any level at which the 4f shell of Er gains or loses an electron is missing, and so is any charge that needs one; formation energies were 0.5 eV off for Schottky and Frenkel pairs, nearly all in halides, and a like calculation of neutral oxygen vacancies was 0.8 eV off."}, "notes": ["Charges from +1 to −1 were calculated, in a supercell of 60 atoms whose images lie 10.8 Å apart. There, at one mean-value k-point, away from Γ, VASP relaxed 13 defect structures with PBEsol, and then, with r²SCAN+rVV10, the best at each charge that the defect held. A relaxation stops, often at its first step in the second functional, once it is predicted to gain under 4 meV more in the first or 8 meV in the second, and that gain is counted. One that runs out of steps may have up to 50 meV left. The size correction (after Kumagai and Oba) uses a static permittivity of 16 to 28 by axis. Of three sites it is on the one that is lowest at a charge of +1, by 0.02 and 0.02 eV in PBEsol. Its other charges were started only there, and on another site its levels may differ.", "The 4f electrons of Er are held in the core, so any band edge, level or trapping that they would bring is left out.", "Only the nearest neighbours are listed, so longer bonds may be left out.", "The remaining notes are on the crystal's structure and ground state.", "The gap in r²SCAN+rVV10 is typically 20 to 30% too narrow, by our tests."], "structure": {"cell": {"a": 7.446, "b": 7.862, "c": 12.933, "beta": 125.13}, "sites": [["Ca", "4e", 0.1357, 0.1926, 0.4413], ["Ca", "4e", 0.251, 0.6976, 0.4402], ["Ca", "4e", 0.3712, 0.0525, 0.2526], ["Sb", "4e", 0.2296, 0.0696, 0.7498], ["As", "2a", 0, 0, 0], ["P", "2d", 0.5, 0, 0.5]], "relaxed_in": "r²SCAN+rVV10", "starting_structure": "a calculated one from the Alexandria database"}, "values": {"host_band_gap_eV": 1.69, "stable_charges": [1, 0], "transition_levels": [{"charges": "+1/0", "above_valence_band_eV": 1.57, "below_conduction_band_eV": 0.12}], "formation_energy_with_fermi_level_at_valence_band_top_eV": {"+1": 0.0, "0": 1.57, "-1": 3.3}, "formation_energy_with_fermi_level_in_mid_gap_eV": 0.85, "growth_for_these_energies": {"favours_the_defect": "most", "chemical_potentials_from_elements_at_0_K_eV": {"Er": -2.11, "Ca": -1.14}, "in_equilibrium_with": ["the phases into which the crystal would decompose, in its place", "solid Ca₃As₂ from our own calculations", "solid Ca₁₆Sb₁₁ from Alexandria", "solid Ca₅Sb₂As (structure by analogy)", "solid Ca₃SbP from Alexandria", "solid ErP from the Materials Project"]}, "unpaired_electrons_outside_4f_shells": {"+1": 0, "0": 1}}, "ground_state": {"method": "r²SCAN+rVV10", "program": "our DFT code", "energy_above_hull_meV_per_atom": 13, "magnetic_order": "none"}, "notes_on_the_results": {"notes": ["Aligned by the mean electrostatic potential, HSE06's valence-band top lies 0.17 eV below r²SCAN+rVV10's, and its conduction-band bottom 0.10 eV above r²SCAN+rVV10's, whose gap is 1.43 eV with the supercell's settings. These values leave out spin–orbit coupling, which narrows the ground state's gap by 0.07 eV. Unless it is said below, a deep level stays put while those edges move, so its depth changes by that edge's shift.", "No negative state was found to be stable in the gap (though the crossing (0/−1) lies only 0.03 eV inside the conduction band).", "At a charge of +1, it has 1 P at 2.69 Å, 1 As at 2.75 Å and 2 Sb at 3.01 Å, where Ca had 1 P at 2.79 Å, 1 As at 2.84 Å and 2 Sb at 3.14 Å. At a charge of 0, with one unpaired electron and 54% of the atoms' spin on one Er, it has 1 P at 2.71 Å, 1 As at 2.80 Å and 2 Sb at 3.05 Å, where Ca had 1 P at 2.79 Å, 1 As at 2.84 Å and 2 Sb at 3.14 Å, and lies 0.3 Å off the site.", "These energies put the crystal 13 meV per atom above its competing phases of other formulas, which is within the functional's error, so it is taken as level with them, which narrows the chemical potentials' range or fixes them.", "Where a closed shell's last filled and first empty orbitals lay close in energy and were at least partly localised, our DFT code relaxed it in r²SCAN+rVV10 both without spin and as a triplet. For the charge of −1, where they lay 0.14 eV apart, the triplet was then relaxed in VASP too, and there it lies 0.21 eV lower than the closed shell, and so takes its place. No state with opposed spins and no net moment was sought."]}, "run_times": {"this_property": ["Our DFT code, r²SCAN single point (20 atoms, 18 k-points): 20 s on 4 vCPUs (AMD EPYC).", "Our DFT code, r²SCAN single point (20 atoms, 72 k-points): 15 s on 16 vCPUs (AMD EPYC).", "Our DFT code, r²SCAN single point with band energies (20 atoms, 18 k-points, bands at 53 k-points): 15 s on 16 vCPUs (AMD EPYC).", "Our DFT code, r²SCAN single point with band energies (20 atoms, 18 k-points, bands at 5 k-points): 20 s on 4 vCPUs (AMD EPYC).", "Our DFT code, HSE06 single point (20 atoms, 24 k-points): 3.8 min on 32 vCPUs (AMD EPYC).", "Our DFT code, r²SCAN single point with band energies (20 atoms, 36 k-points, bands at 4 k-points): 11 s on 16 vCPUs (AMD EPYC).", "Our DFT code, r²SCAN DFPT Γ-point phonons, permittivity and Born charges with their ground state (20 atoms, 36 k-points, further k-points of its own for the field's response): 3.1 min on 16 vCPUs (Intel Xeon).", "pydefect, finite-size charge corrections, 19 runs: 2 to 8 s each on 4 vCPUs (AMD EPYC), summing to 62 s.", "Our DFT code, r²SCAN+rVV10 relaxation of a supercell's atoms, to compare its spins, 2 runs (60 atoms, 1 k-point): 3.5 min (3 steps) and 9.7 min (spin-polarised, 4 steps) on 4 vCPUs (Intel Xeon).", "Its runs, timed or not, include those on the perfect crystal, and any on an element, but not those behind its hull of competing phases."]}}